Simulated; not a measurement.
{"formula": "Sn7GeO16", "space_group": "Immm", "property": "point defect", "of": {"defect": "interstitial Ge"}, "method": {"name": "HSE06 supercell at one k-point, with the atoms held where r²SCAN left them after a search in PBEsol, and corrected for its size", "program": "VASP 6.6.1, with our DFT code for the band gap and the permittivities, and pydefect 0.10.1 for the correction", "known_error": "This sort of defect wasn't checked systematically, but donors' levels deeper than 0.1 eV were 0.3 eV from measured ones on average, and anion vacancies' 0.5 eV."}, "notes": ["Charges from +4 to 0 were calculated, in a supercell of 120 atoms whose images lie 12.3 Å apart. There, at one mean-value k-point, away from Γ, VASP relaxed 19 defect structures with PBEsol, and then, with r²SCAN, the best at each charge that the defect held. A relaxation stops, often at its first step in the second functional, once it is predicted to gain under 4 meV more in the first or 8 meV in the second, and that gain is counted. One that runs out of steps may have up to 50 meV left. The size correction (after Kumagai and Oba) uses a static permittivity of 9.9 to 13.1 by axis.", "VASP then ran HSE06 on three of the defect's structures and on the perfect cell, with the atoms held. Those are the states that were stable in r²SCAN or might become so, and the hybrid hasn't tested any other charge. The valence-band top is the perfect cell's highest level, moved by r²SCAN's step from its k-point to the true top, and the gap of 2.8 eV is HSE06's by our DFT code. These values leave out spin–orbit coupling, which hardly changes the ground state's gap.", "Only its likeliest places were calculated, so a lower one may have been missed. Only the nearest neighbours are listed, so longer bonds may be left out.", "The remaining notes are on the crystal's structure and ground state.", "The gap of an oxide of Zn, Cd, In or tetravalent Sn in r²SCAN is often half the real one."], "caution": "Some of these results are doubtful; see the notes after them.", "structure": {"cell": {"a": 6.671, "b": 6.682, "c": 12.634}, "sites": [["Sn", "2a", 0, 0, 0], ["Sn", "4i", 0, 0, 0.2544], ["Sn", "4j", 0.5, 0, 0.1233], ["Sn", "4j", 0.5, 0, 0.3765], ["Ge", "2c", 0.5, 0.5, 0], ["O", "4e", 0.3035, 0, 0], ["O", "4f", 0.2051, 0.5, 0], ["O", "8l", 0, 0.1872, 0.3849], ["O", "8l", 0, 0.1944, 0.1268], ["O", "8m", 0.3064, 0, 0.2491]], "relaxed_in": "r²SCAN", "starting_structure": "an ordered model of a disordered alloy, made by putting other elements into a structure from the Materials Project or the Crystallography Open Database and relaxing it with the learned potential PET-OMat"}, "values": {"host_band_gap_eV": 2.84, "stable_charges": null, "transition_levels": [{"charges": "+4/+2", "above_valence_band_eV": null, "below_conduction_band_eV": null}, {"charges": "+2/+1", "above_valence_band_eV": null, "below_conduction_band_eV": null}, {"charges": "+1/0", "above_valence_band_eV": null, "below_conduction_band_eV": null}]}, "ground_state": {"method": "r²SCAN", "program": "our DFT code", "energy_above_hull_meV_per_atom": 20, "magnetic_order": "none"}, "notes_on_the_results": {"notes": ["As the Fermi level rises through the gap, the defect's charge seems to go from +4 to +2, then +1, then 0. (+4/+2) isn't settled: at a charge of +3, no state was found that holds its electron, but with a calculated band mass of 0.23 free-electron masses that would be bound too tightly for a hydrogen-like model. Whatever that state's energy, the charges +4 and +2 cross 2.50 eV above the valence-band top and 0.34 eV below the conduction-band bottom. The charge of +2 may not be stable at all, since the state at a charge of +3 may lie lower. (+2/+1) is shallow: no deeper state of its electron was found, and a hydrogen-like model with a calculated band mass of 0.23 free-electron masses binds it by roughly 0.088 eV. (+1/0) is shallow: no deeper state of its electron was found, and a hydrogen-like model with a calculated band mass of 0.23 free-electron masses binds it by roughly 0.022 eV. No negative state was found to be stable in the gap.", "Counting from the valence-band top, the study from r²SCAN's energies, in the same gap, has (+4/+2) unsettled at 2.53 eV; (+2/+1) shallow, about 0.088 eV from the conduction-band bottom by a hydrogen-like model; (+1/0) shallow, about 0.022 eV from the conduction-band bottom by a hydrogen-like model.", "At a charge of +2, it has 4 O at 1.81 to 1.95 Å, and one Sn atom has moved 1.2 Å away from it. At a charge of +4, it has 6 O at 1.80 to 1.99 Å.", "In HSE06 some of the charge is in a band at a charge of +1, so that state is left out.", "No run was made at a negative charge, since the search stops where PBEsol shows no level of the defect's own for more electrons, so such a state isn't ruled out.", "These further numbers aren't settled. A state at a charge of +1 isn't counted, since some of the charge is in a band. If it is counted, then by HSE06's own states, at +4, +2 and +1, (+2/+1) lies 0.49 eV inside the conduction band. The energy of so spread an electron depends on the cell. At its one k-point, the perfect crystal's lowest empty level lies 0.72 eV above the conduction-band bottom, and the electron gains up to 0.09 eV by exchange with itself.", "HSE06 often makes so wide a gap too narrow, by a few tenths of an eV or, in the widest, by over 2 eV, so levels may lie further from one edge or both than is given, and one just inside the true gap may be missed."]}, "run_times": {"this_property": ["Our DFT code, r²SCAN single point (24 atoms, 32 k-points): 11 s on 4 vCPUs (AMD EPYC).", "Our DFT code, HSE06 single point (24 atoms, 32 k-points): 51 s on 16 vCPUs (AMD EPYC).", "Our DFT code, r²SCAN single point with band energies (24 atoms, 75 k-points, bands at 4 k-points): 14 s on 4 vCPUs (AMD EPYC).", "Our DFT code, r²SCAN DFPT Γ-point phonons, permittivity and Born charges with their ground state (24 atoms, 72 k-points, further k-points of its own for the field's response): 2.2 min on 16 vCPUs (AMD EPYC).", "pydefect, finite-size charge corrections, 19 runs: 2 to 4 s each on 4 vCPUs (AMD EPYC), summing to 60 s.", "Its runs, timed or not, include those on the perfect crystal, and the semilocal search for the defect's structures."]}}